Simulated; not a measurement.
{"reaction": "RuCpEt(CO)2 + SiH4 → RuCpH(CO)2 + SiH3Et", "what": "Exchange of Et in dicarbonyl(cyclopentadienyl)(ethyl)ruthenium with SiH4, giving the hydride and SiH3–Et, in the gas", "ligands": {"Cp": "cyclopentadienyl", "Et": "ethyl", "CO": "carbonyl"}, "about": "Each species is calculated as one uncharged molecule in vacuum, in its lowest form found, whatever its form in a real solid, liquid or vapour. Molecules are chosen to fill series, and some have never been made.", "series": ["Exchange of Et in RuCpEt(CO)2 with a co-reactant, in the gas"], "method": {"program": "The DFT code, in Gaussian basis sets, with all electrons and scalar relativity (X2C).", "structures": "Shapes, conformers and spins were searched with the learned potential OrbMol-v2. The lowest few of each spin were then relaxed in PBE0-D3(BJ), which also gave the harmonic vibrations. That used x2c-TZVPPall on C and H, and the energies' basis on other atoms.", "energies": "Single points on those structures, each with a search for lower electronic states, in x2c-TZVPPall (quadruple zeta from K on) with added diffuse functions, and with no counterpoise correction. Open shells are unrestricted, and so is a singlet where that lowers it. Each species has the spin that is lowest in ωB97M-V, which is the main method. ωB97M(2) is a double hybrid. Its second-order term can fail badly for a partly filled d shell, above all in the first row.", "CCSD(T)": "On restricted Hartree–Fock orbitals, in x2c-TZVPPall, plus MP2's change on going to x2c-QZVPPall with added diffuse functions. Hf to Hg instead have cc-pwCVTZ-PP and cc-pwCVQZ-PP, with core potentials. The valence is correlated, with any shells just under it, and the rest is frozen. It isn't extrapolated to a complete basis.", "thermal_terms": "An ideal gas at 1 bar, of rigid rotors with PBE0-D3(BJ)'s unscaled harmonic vibrations. The entropy of modes under about 100 cm⁻¹ is damped by Grimme's formula. Only one conformer counts, so entropies and free energies of floppy molecules are rough. All the methods share these terms, and the spin–orbit shift.", "charges_and_bond_orders": "Intrinsic charges and spin populations come from the DFT code's own form of intrinsic atomic orbitals, and bond orders are Wiberg–Mayer indices in similar orbitals.", "spin_orbit_coupling": "Its shift is that of self-consistent two-component PBE0, in a triple-zeta basis with spin–orbit core potentials on heavy atoms. A light degenerate radical has its first-order lowering instead, and a free F, Cl or Br atom has its hydride's shift plus that lowering (an atom's from the DFT code's built-in PBE atom)."}, "check_against_measurements": "This reaction counts as unchecked, as the check had too few cases like it. On 30 measured exchange enthalpies (nearly all the mean, per ligand, of replacing all of a centre's halides, methyls or hydrides with HF or water), ωB97M-V is off by a mean of 5 kJ/mol (11%), and passes the marks that were set beforehand.", "check_of_the_search": "Of 139 random reactions that were searched again, with 2.5 times the effort and other random starts, 0 of 263 species and 2 of 32 saddles came out over 4 kJ/mol lower. The largest fall in a barrier was 41 kJ/mol (13%). The reaction enthalpies moved by a mean of 0.1 kJ/mol (0.04%). That leaves out 1 whose repeat hadn't ended.", "doubts": ["Some of these results are doubtful; see the notes after them."], "products_less_reactants": {"enthalpy_at_298_K_kJ_per_mol": {"ωB97M-V": -65.8, "PBE0-D3(BJ)": -65.2, "r²SCAN-D4": -59.5, "ωB97M(2)": -55.8, "CCSD(T)": -55.7}, "agreement": "The 5 values agree on its sign. They span 10 kJ/mol, or 15% of ωB97M-V's.", "its_parts_kJ_per_mol": {"ωB97M-V electronic energy": -66.3, "spin–orbit shift": 0.0, "PBE0-D3(BJ) zero-point energy": 2.8, "heating to 298 K": -2.3}, "PBE0-D3(BJ)_entropy_at_298_K_J_per_mol_K": 30, "ωB97M-V_Gibbs_energy_at_1_bar_kJ_per_mol": {"298 K": -75, "500 K": -82, "700 K": -89}, "D3(BJ)_dispersion's_part_of_PBE0's_value_kJ_per_mol": 9.1}, "barrier": {"path": "One step, in the reactant's spin, in which one molecule of silane passes a hydrogen to the centre and takes the ligand, through a four-membered ring. No other mechanism was searched, and one may be faster. Oxidative addition followed by reductive elimination, a common path on a centre with d electrons to spare, wasn't searched.", "search": "It's the lowest found in 24 tries with the learned potential OrbMol-v2, refined in ωB97M-V. It was followed downhill to both sides in ωB97M-V too.", "check_against_measurements": "This kind of step is unchecked, as the check had no such case. A check on 9 measured activation energies (of β-hydride elimination from alkyls of B, Al and Ga, and of the decay of SiH4, Si2H6 and GeH4) missed its marks, as only 5 gave a saddle in PBE0. With ωB97M-V added for such saddles, 9 of the same cases give one, and ωB97M-V is off by a mean of 10 kJ/mol (6.3%), and most on Si2H6, whose saddle lies under its products. Its changes between like molecules are 83% off, and too few are clear for a verdict.", "notes": ["PBE0-D3(BJ) gave no saddle here that could be followed down to both sides, so for this barrier the structures and vibrations of the saddle and the reactants are ωB97M-V's."], "from_the_separate_reactants_to_the_saddle_without_tunnelling": {"enthalpy_at_298_K_kJ_per_mol": {"ωB97M-V": 300.0, "PBE0-D3(BJ)": 290.7, "r²SCAN-D4": 291.6, "ωB97M(2)": 312.8, "CCSD(T)": 312.5}, "agreement": "The 5 values agree on its sign. They span 22 kJ/mol, or 7% of ωB97M-V's.", "its_parts_kJ_per_mol": {"ωB97M-V electronic energy": 304.0, "spin–orbit shift": -0.3, "ωB97M-V zero-point energy": -1.2, "heating to 298 K": -2.4}, "ωB97M-V_entropy_at_298_K_J_per_mol_K": -149, "ωB97M-V_Gibbs_energy_at_1_bar_kJ_per_mol": {"298 K": 344, "500 K": 375, "700 K": 406}, "D3(BJ)_dispersion's_part_of_PBE0's_value_kJ_per_mol": -20.6}, "saddle_in_ωB97M-V_with_PBE0's_charges_and_orders": {"imaginary_wavenumber_cm⁻¹": 569, "breaking": [{"bond": "Si–H", "length_Å": 1.568, "order": 0.71}, {"bond": "Ru–C", "length_Å": 3.003, "order": 0.2}], "forming": [{"bond": "Ru–H", "length_Å": 2.215, "order": 0.07}, {"bond": "C–Si", "length_Å": 2.364, "order": 0.29}], "moving_hydrogen's_intrinsic_charge_e": -0.2, "centre's_intrinsic_charge_e": 0.65, "atoms_Å": "Ru 0.000 0.000 0.000; C 2.073 0.487 0.484; C 1.835 -0.879 0.799; C 0.869 -0.930 1.847; C 0.559 0.413 2.204; C 1.282 1.289 1.374; H 2.767 0.851 -0.255; H 2.303 -1.724 0.323; H 0.469 -1.813 2.314; H -0.182 0.697 2.931; H 1.249 2.365 1.404; C -3.346 1.363 -1.076; C -2.768 -0.033 -1.163; H -4.429 1.354 -0.952; H -3.115 1.974 -1.951; H -2.953 1.903 -0.196; H -2.197 -0.178 -2.079; H -3.515 -0.828 -1.146; C -0.163 1.181 -1.496; O -0.191 1.899 -2.372; C -0.400 -1.500 -1.095; O -0.583 -2.428 -1.720; Si -2.479 -0.492 1.138; H -1.711 0.875 1.101; H -3.869 -0.005 1.136; H -2.165 -0.695 2.619; H -2.385 -1.949 0.787"}}, "rates": {"method": "Transition-state theory for this one path, with no tunnelling or recrossing, for a free precursor molecule in 100 Pa of the co-reactant. It's capped where the step or its reverse would outrun the collisions of hard spheres 5 Å across. Oxidative addition followed by reductive elimination, a common path on a centre with d electrons to spare, wasn't searched. It's the forward rate alone, in the high-pressure limit, so a small molecule at a reactor's pressure can be far slower, and a surface far faster. The rates aren't checked against measurements, and an error of 10 kJ/mol changes one 8-fold at 300 °C. The methods share their entropies, whose error can be tenfold too, and isn't in the spread.", "200 °C": {"log10_of_the_rate_per_s": {"ωB97M-V": -31.0, "PBE0-D3(BJ)": -30.0, "r²SCAN-D4": -30.1, "ωB97M(2)": -32.4, "CCSD(T)": -32.4}, "spread_across_methods_in_powers_of_ten": 2.4, "in_ωB97M-V": {"set_by": "the saddle", "ΔH_kJ_per_mol": 301, "log10_of_the_prefactor_of_exp(−ΔH/RT)_per_s": 2.3}}, "300 °C": {"log10_of_the_rate_per_s": {"ωB97M-V": -25.1, "PBE0-D3(BJ)": -24.3, "r²SCAN-D4": -24.4, "ωB97M(2)": -26.3, "CCSD(T)": -26.3}, "spread_across_methods_in_powers_of_ten": 2.0, "in_ωB97M-V": {"set_by": "the saddle", "ΔH_kJ_per_mol": 302, "log10_of_the_prefactor_of_exp(−ΔH/RT)_per_s": 2.4}}, "400 °C": {"log10_of_the_rate_per_s": {"ωB97M-V": -21.0, "PBE0-D3(BJ)": -20.3, "r²SCAN-D4": -20.4, "ωB97M(2)": -22.0, "CCSD(T)": -22.0}, "spread_across_methods_in_powers_of_ten": 1.7, "in_ωB97M-V": {"set_by": "the saddle", "ΔH_kJ_per_mol": 303, "log10_of_the_prefactor_of_exp(−ΔH/RT)_per_s": 2.5}}}, "species": [{"species": "RuCpEt(CO)2", "name": "dicarbonyl(cyclopentadienyl)(ethyl)ruthenium", "formula": "C9H10O2Ru", "spin": "singlet", "spins_tried": ["singlet", "triplet", "quintet"], "starts_relaxed": {"by the learned potential": 46, "by DFT, until clearly higher": 8}, "in_PBE0-D3(BJ)": {"bonds_to_the_centre": [{"ligand": "Cp", "count": 1, "binds": "by 5 of its 5 possible donor atoms", "distances_Å": {"Ru–C": [2.265, 2.267, 2.27, 2.273, 2.274]}, "sum_of_those_bonds'_orders": 1.09, "ligand's_intrinsic_charge_e": -0.31}, {"ligand": "Et", "count": 1, "distances_Å": {"Ru–C": 2.145}, "bond_order": 0.7, "relaxed_force_constant_N_per_m": 186, "ligand's_intrinsic_charge_e": -0.2}, {"ligand": "CO", "count": 2, "distances_Å": {"Ru–C": 1.85}, "bond_order": 1.09, "relaxed_force_constant_N_per_m": 352, "ligand's_intrinsic_charge_e": -0.07}], "angles_degrees": {"C–Ru–C": [87, 90], "C–Ru–Cp": [120, 130]}, "centre's_charge_e": {"intrinsic": 0.64, "Bader": 0.78}, "dipole_moment_D": 3.17, "highest_filled_level_eV": -6.56, "orbital_gap_eV": 5.87, "zero_point_energy_kJ_per_mol": 440.9, "entropy_at_298_K_J_per_mol_K": 464, "strongest_harmonic_infrared_bands_[cm⁻¹,km/mol]": [[601, 57], [824, 68], [2063, 937], [2117, 788], [3019, 50]], "atoms_Å": "Ru 0.000 0.000 0.000; C 1.289 1.782 0.540; C 2.094 0.604 0.635; C 1.554 -0.217 1.645; C 0.407 0.445 2.186; C 0.264 1.679 1.510; H 1.455 2.615 -0.124; H 2.965 0.384 0.038; H 1.936 -1.176 1.956; H -0.217 0.083 2.987; H -0.519 2.401 1.679; C -1.895 2.151 -1.152; C -1.936 0.813 -0.439; H -2.905 2.552 -1.292; H -1.441 2.069 -2.142; H -1.324 2.900 -0.599; H -2.527 0.107 -1.023; H -2.433 0.908 0.530; C 0.215 -0.192 -1.828; O 0.358 -0.303 -2.958; C -0.833 -1.652 0.067; O -1.346 -2.674 0.124"}}, {"species": "SiH4", "name": "silane", "formula": "H4Si", "smiles": "[SiH4]", "spin": "singlet"}, {"species": "RuCpH(CO)2", "name": "dicarbonyl(cyclopentadienyl)hydridoruthenium", "formula": "C7H6O2Ru", "spin": "singlet", "spins_tried": ["singlet", "triplet", "quintet"], "starts_relaxed": {"by the learned potential": 38, "by DFT, until clearly higher": 6}, "in_PBE0-D3(BJ)": {"bonds_to_the_centre": [{"ligand": "Cp", "count": 1, "binds": "by 5 of its 5 possible donor atoms", "distances_Å": {"Ru–C": [2.256, 2.257, 2.26, 2.271, 2.273]}, "sum_of_those_bonds'_orders": 1.09, "ligand's_intrinsic_charge_e": -0.3}, {"ligand": "H", "count": 1, "distances_Å": {"Ru–H": 1.588}, "bond_order": 0.69, "relaxed_force_constant_N_per_m": 251, "ligand's_intrinsic_charge_e": -0.11}, {"ligand": "CO", "count": 2, "distances_Å": {"Ru–C": 1.856}, "bond_order": 1.08, "relaxed_force_constant_N_per_m": 353, "ligand's_intrinsic_charge_e": -0.07}], "angles_degrees": {"C–Ru–C": [90], "C–Ru–Cp": [131], "C–Ru–H": [84], "Cp–Ru–H": [121]}, "centre's_charge_e": {"intrinsic": 0.55, "Bader": 0.7}, "dipole_moment_D": 3.47, "highest_filled_level_eV": -6.78, "orbital_gap_eV": 6.06, "zero_point_energy_kJ_per_mol": 289.3, "entropy_at_298_K_J_per_mol_K": 401, "strongest_harmonic_infrared_bands_[cm⁻¹,km/mol]": [[547, 76], [759, 86], [2074, 991], [2094, 53], [2129, 838]], "atoms_Å": "Ru 0.000 0.000 0.000; C 0.838 -2.060 -0.401; C 1.260 -1.649 0.887; C 0.095 -1.503 1.702; C -1.032 -1.806 0.912; C -0.576 -2.144 -0.400; H 1.481 -2.252 -1.245; H 2.280 -1.505 1.204; H 0.083 -1.213 2.741; H -2.060 -1.789 1.238; H -1.194 -2.443 -1.231; H 0.749 0.513 -1.303; C -1.421 0.981 -0.681; O -2.302 1.571 -1.111; C 0.705 1.540 0.760; O 1.155 2.480 1.231"}}, {"species": "SiH3Et", "name": "ethylsilane", "formula": "C2H8Si", "spin": "singlet", "starts_relaxed": {"by the learned potential": 16, "by DFT, until clearly higher": 1}, "in_PBE0-D3(BJ)": {"bonds_to_the_centre": [{"ligand": "H", "count": 3, "distances_Å": {"Si–H": 1.488}, "bond_order": 0.96, "relaxed_force_constant_N_per_m": 279, "ligand's_intrinsic_charge_e": -0.12}, {"ligand": "Et", "count": 1, "distances_Å": {"Si–C": 1.876}, "bond_order": 0.94, "relaxed_force_constant_N_per_m": 280, "ligand's_intrinsic_charge_e": -0.25}], "angles_degrees": {"C–Si–H": [110, 111], "H–Si–H": [108]}, "centre's_charge_e": {"intrinsic": 0.64, "Bader": 2.71}, "dipole_moment_D": 0.91, "highest_filled_level_eV": -8.52, "orbital_gap_eV": 8.33, "zero_point_energy_kJ_per_mol": 235.7, "entropy_at_298_K_J_per_mol_K": 298, "strongest_harmonic_infrared_bands_[cm⁻¹,km/mol]": [[927, 214], [947, 87], [2207, 324], [3044, 42], [3115, 53]], "atoms_Å": "Si 0.000 0.000 0.000; H -0.022 -1.481 0.143; H -0.928 0.381 -1.100; H 1.374 0.415 -0.393; C -0.495 2.368 1.500; C -0.503 0.845 1.597; H 0.498 2.746 1.245; H -0.791 2.833 2.443; H -1.184 2.722 0.729; H -1.497 0.484 1.876; H 0.174 0.509 2.389"}}], "notes_on_the_results": {"doubts": ["The DFT code warned of the saddle in ωB97M-V (changed spin), so that method's value is less sure.", "The DFT code warned of the saddle in ωB97M(2) (changed spin), so that method's value is less sure.", "The DFT code warned of the saddle in r²SCAN-D4 (changed spin, unstable start), so that method's value is less sure."]}, "run_times": ["search over shapes, conformers and spins, with the learned potential OrbMol-v2, 4 runs (5 to 22 atoms): 10 to 168 s each on 4 vCPUs (AMD EPYC, Intel Xeon).", "PBE0-D3(BJ) relaxations and vibrations, in the DFT code (22 atoms): 647 s on 16 vCPUs (AMD EPYC).", "single points in four functionals, with PBE0's charges and bond orders, in the DFT code, 3 runs (22 to 27 atoms): 121 to 422 s each on 16 vCPUs (AMD EPYC).", "PBE0-D3(BJ) relaxations and vibrations, in the DFT code, 2 runs (5 to 11 atoms): 10 to 15 s each on 4 vCPUs (AMD EPYC).", "single points in four functionals, with PBE0's charges and bond orders, in the DFT code, 3 runs (5 to 11 atoms): 12 to 21 s each on 4 vCPUs (AMD EPYC).", "PBE0-D3(BJ) relaxations and vibrations, in the DFT code (16 atoms): 541 s on 8 vCPUs (AMD EPYC).", "single points in four functionals, with PBE0's charges and bond orders, in the DFT code (16 atoms): 127 s on 8 vCPUs (AMD EPYC).", "PBE0 single points without and with spin–orbit coupling, in the DFT code, 4 runs (16 to 27 atoms): 12 to 517 s each on 8 vCPUs (AMD EPYC).", "CCSD(T) in a triple-zeta basis, and MP2 in a quadruple-zeta one, in the DFT code, 3 runs (22 to 27 atoms): 34 to 83 s each on one H200.", "PBE0 single points without and with spin–orbit coupling, in the DFT code, 3 runs (5 to 11 atoms): 2 to 4 s each on 4 vCPUs (AMD EPYC).", "CCSD(T) in a triple-zeta basis, and MP2 in a quadruple-zeta one, in the DFT code, 2 runs (5 atoms): 5 to 6 s each on 4 vCPUs (AMD EPYC).", "CCSD(T) in a triple-zeta basis, and MP2 in a quadruple-zeta one, in the DFT code (16 atoms): 539 s on 16 vCPUs (AMD EPYC).", "CCSD(T) in a triple-zeta basis, and MP2 in a quadruple-zeta one, in the DFT code (11 atoms): 12 s on 8 vCPUs (AMD EPYC).", "search for the saddle point, with the learned potential OrbMol-v2 (27 atoms): 847 s on 4 vCPUs (AMD EPYC).", "PBE0-D3(BJ) saddle search and vibrations, in the DFT code (27 atoms): 883 s on 16 vCPUs (AMD EPYC).", "ωB97M-V saddle search, relaxations and vibrations, in the DFT code (27 atoms): 1,933 s on 16 vCPUs (AMD EPYC)."]}